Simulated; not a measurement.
{"formula": "Mn3O4", "space_group": "I4_1/amd", "property": "altermagnetism and spin splitting", "method": {"name": "r²SCAN+U (U = 1.7 eV on Mn)", "program": "dft", "known_error": "Its classing of a given order agreed with a second analysis for all 137 antiferromagnets in our tests, and r²SCAN overstated the largest splitting by 40% in the one metal that we set against photoemission (Yang et al., arXiv:2405.12575)."}, "notes": ["These values belong to the calculated collinear order, which may well not be the real one, and another order would have others.", "A mean splitting is over a k-mesh with points where symmetry allows no splitting, which in our tests made it typically 5% too low, and can hide most of a small one.", "The search can miss an order that alternates from cell to cell, which would be no altermagnet. In our tests on 166 altermagnets that such a search had put below all other sorts of order, a missed one cut that lead by over 25% in a quarter of them, and lay below the altermagnet in two.", "The remaining notes are on the crystal's structure and ground state.", "In our tests on oxides, the gap in r²SCAN with a U missed measured ones by 0.5 eV on average, and was about as often too wide as too narrow.", "r²SCAN+U can choose the wrong magnetic order, or give one to a crystal that really has none."], "caution": "The crystal's structure or ground state is in some doubt; see the notes after the results.", "values": {"is_altermagnet": true, "largest_spin_moment_within_a_sphere_μB": 4.03, "wave_type": "d", "mean_splitting_in_the_top_1_eV_of_filled_states_eV": 0.038, "mean_splitting_in_the_bottom_1_eV_of_empty_states_eV": 0.011, "largest_splitting_in_those_filled_states_eV": 0.188, "is_clearly_below_other_sorts_of_order": null}, "measured": ["Measured: ordered moment 4.34 μB (hausmannite, for Mn, 4.7 K, tetrahedral A site).", "Measured: ordered moment 3.25 μB (hausmannite, for Mn, 4.7 K, octahedral B' site)."], "structure": {"origin_choice": 2, "cell": {"a": 5.78, "c": 9.48}, "sites": [["Mn", "4a", 0, 0.75, 0.125], ["Mn", "8d", 0, 0, 0.5], ["O", "16h", 0, 0.0277, 0.258]], "relaxed_in": "r²SCAN+U (U = 1.7 eV on Mn)", "starting_structure": "a measured one from the Crystallography Open Database"}, "ground_state": {"method": "r²SCAN+U", "program": "dft", "energy_above_hull_meV_per_atom": 0, "magnetic_order": "antiferromagnetic"}, "notes_on_the_results": {"notes": ["In the calculated order, spins are opposed in all of the Mn2–Mn2 pairs at 2.89 Å and in half at 3.13 Å. An element's sites are numbered as they come in the structure. The real crystal's pattern can be another.", "It is an altermagnet, of d-wave type. No translation or inversion takes one spin's atoms to the other's, but a glide reflection does. So the two spins' bands are split, with a sign that changes across two surfaces through Γ. Of the orders that were searched, the best that isn't an altermagnet lies 3.7 meV per Mn higher.", "The splittings leave out spin–orbit coupling, and are between each band and the same band of the other spin at its k-point. The largest splitting found in the top 1 eV of the filled states is 0.19 eV, between −1.03 and −0.84 eV from the valence top, at a point near k = (0.36, 0.14, 0.5). Bands are paired in order of energy, which understates a splitting where they cross. Here k is in the reciprocal axes of the conventional cell.", "The remaining notes are on the crystal's structure and ground state.", "In its magnetic order, a distortion strains the crystal by up to 0.4% and shifts atoms by up to 0.02 Å, which is averaged out in the structure that is given."]}}